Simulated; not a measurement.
{"series": "Wet etching of Si(OH)₃–NHSiH₃, with 2 further water molecules", "what_changes": "the etchant", "about": "These values are gathered from the members' own records, and the series may have further members that aren't given here. A pair of members is compared in the methods that have both. The methods disagree on it if two put it in opposite orders, each by more than any stated margin, and it's otherwise too close to tell if one is within that margin. Signs are counted likewise. A percentage is null where the mean size is within the margin. Agreement between methods doesn't show that they're right.", "quantities": [{"quantity": "the free-energy barrier at 25 °C, in kJ/mol, as the largest rise from the separate reactants, their complex or an intermediate", "methods_and_checks": ["Each cluster is a free molecule, whose name gives the bond that breaks after a dash, or as atoms 1 and 2 of its SMILES, and one step's rate isn't a film's etch rate. The functionals' values are def2-TZVPD single points by PySCF 2.15.1, in SMD water unless another continuum is named, on B3LYP-D4's structures, which a learned potential proposed, and with B3LYP-D4's vibrations. Any CCSD(T) is Psi4 1.11's DLPNO, with MP2's correction to the basis limit and ωB97M-V's solvation. The separate reactants are the cluster alone, and the etchant with its waters, each at 1 mol/L but for water, which is pure. Every method's barrier is along the path whose top is the lowest found by ωB97M-V, though it may start from a minimum beside that path, and every method's highest free energy is on that same path, which needn't be the lowest by the other methods. These calculations missed their check against measurements. ωB97M-V's barriers are 13 kJ/mol (17%) off on average for molecules in water, and order 49 of 53 clearly different pairs rightly, but its differences are about as far off as the measured ones are large. Against films' etch rates it's 27 kJ/mol (30%) off for Si, Ge and their compounds, and 44 (54%) too low for metals' oxides. It orders only 24 of 35 clear pairs of films rightly, and wrongly makes nitride faster than silica in dilute HF, and Ge slower than Si in H₂O₂.", {"for": ["OH⁻", "H₃O⁺ (hydrolysis)"], "about": "Water's own path also runs in such a bath, so a barrier above water's doesn't mean that this etchant slows the step."}], "members": [{"member": "water", "note": "Associative.", "ωB97M-V": 93.5, "PBE0-D3(BJ)": 85.3, "r²SCAN-D4": 73.4, "LC-ωPBE-D3(BJ)": 88.6, "CCSD(T)": 103.8, "ωB97M-V in C-PCM": 96.1}, {"member": "OH⁻", "note": "Associative. Its record lists a doubt.", "ωB97M-V": 53.4, "PBE0-D3(BJ)": 56.3, "r²SCAN-D4": 51.1, "LC-ωPBE-D3(BJ)": 53.1, "CCSD(T)": 56.9, "ωB97M-V in C-PCM": 53.7}, {"member": "H₃O⁺ (hydrolysis)", "note": "Associative.", "ωB97M-V": 34.3, "PBE0-D3(BJ)": 35.9, "r²SCAN-D4": 31.1, "LC-ωPBE-D3(BJ)": 38.0, "CCSD(T)": 38.3, "ωB97M-V in C-PCM": 37.4}, {"member": "HF", "note": "Associative.", "ωB97M-V": 56.0, "PBE0-D3(BJ)": 56.6, "r²SCAN-D4": 46.4, "LC-ωPBE-D3(BJ)": 58.7, "CCSD(T)": 65.6, "ωB97M-V in C-PCM": 59.2}, {"member": "F⁻", "note": "Associative.", "ωB97M-V": 50.6, "PBE0-D3(BJ)": 54.0, "r²SCAN-D4": 49.4, "LC-ωPBE-D3(BJ)": 55.2, "CCSD(T)": 51.5, "ωB97M-V in C-PCM": 57.4}, {"member": "HF₂⁻", "note": "Associative.", "ωB97M-V": 63.9, "PBE0-D3(BJ)": 58.6, "r²SCAN-D4": 49.6, "LC-ωPBE-D3(BJ)": 63.3, "CCSD(T)": 72.1, "ωB97M-V in C-PCM": 67.8}, {"member": "H₃PO₄", "note": "Associative.", "ωB97M-V": 41.2, "PBE0-D3(BJ)": 38.8, "r²SCAN-D4": 33.9, "LC-ωPBE-D3(BJ)": 42.6, "ωB97M-V in C-PCM": 40.9}], "agreement": {"margin": 4.0, "all methods": {"on_each_member's_sign": {"agree": 7, "disagree": 0}, "on_each_pair's_order": {"agree": 14, "disagree": 1, "too_close_to_tell": 6}}, "PBE0-D3(BJ) against ωB97M-V": {"on_each_member's_sign": {"agree": 7, "disagree": 0}, "on_each_pair's_order": {"agree": 15, "disagree": 0, "too_close_to_tell": 6}, "mean_difference": -1.06, "mean_absolute_difference_as_percent_of_the_mean_size": 6.2, "mean_absolute_difference_in_changes_between_members_as_percent_of_their_mean_size": 24.2}, "r²SCAN-D4 against ωB97M-V": {"on_each_member's_sign": {"agree": 7, "disagree": 0}, "on_each_pair's_order": {"agree": 14, "disagree": 0, "too_close_to_tell": 7}, "mean_difference": -8.29, "mean_absolute_difference_as_percent_of_the_mean_size": 14.8, "mean_absolute_difference_in_changes_between_members_as_percent_of_their_mean_size": 38.1}, "LC-ωPBE-D3(BJ) against ωB97M-V": {"on_each_member's_sign": {"agree": 7, "disagree": 0}, "on_each_pair's_order": {"agree": 18, "disagree": 0, "too_close_to_tell": 3}, "mean_difference": 0.943, "mean_absolute_difference_as_percent_of_the_mean_size": 4.6, "mean_absolute_difference_in_changes_between_members_as_percent_of_their_mean_size": 17.6}, "ωB97M-V in C-PCM against ωB97M-V": {"on_each_member's_sign": {"agree": 7, "disagree": 0}, "on_each_pair's_order": {"agree": 17, "disagree": 0, "too_close_to_tell": 4}, "mean_difference": 2.8, "mean_absolute_difference_as_percent_of_the_mean_size": 5.1, "mean_absolute_difference_in_changes_between_members_as_percent_of_their_mean_size": 12.7}, "CCSD(T) against ωB97M-V": {"on_each_member's_sign": {"agree": 6, "disagree": 0}, "on_each_pair's_order": {"agree": 13, "disagree": 0, "too_close_to_tell": 2}, "mean_difference": 6.08, "mean_absolute_difference_as_percent_of_the_mean_size": 10.4, "mean_absolute_difference_in_changes_between_members_as_percent_of_their_mean_size": 20.5}}}, {"quantity": "the path's highest free energy above the separate reactants at 25 °C, in kJ/mol", "methods_and_checks": ["Each cluster is a free molecule, whose name gives the bond that breaks after a dash, or as atoms 1 and 2 of its SMILES, and one step's rate isn't a film's etch rate. The functionals' values are def2-TZVPD single points by PySCF 2.15.1, in SMD water unless another continuum is named, on B3LYP-D4's structures, which a learned potential proposed, and with B3LYP-D4's vibrations. Any CCSD(T) is Psi4 1.11's DLPNO, with MP2's correction to the basis limit and ωB97M-V's solvation. The separate reactants are the cluster alone, and the etchant with its waters, each at 1 mol/L but for water, which is pure. Every method's barrier is along the path whose top is the lowest found by ωB97M-V, though it may start from a minimum beside that path, and every method's highest free energy is on that same path, which needn't be the lowest by the other methods. These calculations missed their check against measurements. ωB97M-V's barriers are 13 kJ/mol (17%) off on average for molecules in water, and order 49 of 53 clearly different pairs rightly, but its differences are about as far off as the measured ones are large. Against films' etch rates it's 27 kJ/mol (30%) off for Si, Ge and their compounds, and 44 (54%) too low for metals' oxides. It orders only 24 of 35 clear pairs of films rightly, and wrongly makes nitride faster than silica in dilute HF, and Ge slower than Si in H₂O₂.", {"for": ["OH⁻", "H₃O⁺ (hydrolysis)"], "about": "Water's own path also runs in such a bath, so a barrier above water's doesn't mean that this etchant slows the step."}], "members": [{"member": "water", "ωB97M-V": 93.5, "PBE0-D3(BJ)": 85.3, "r²SCAN-D4": 73.4, "LC-ωPBE-D3(BJ)": 88.6, "CCSD(T)": 103.8, "ωB97M-V in C-PCM": 96.1}, {"member": "OH⁻", "ωB97M-V": 34.1, "PBE0-D3(BJ)": 34.6, "r²SCAN-D4": 27.6, "LC-ωPBE-D3(BJ)": 37.1, "CCSD(T)": 36.4, "ωB97M-V in C-PCM": 28.5}, {"member": "H₃O⁺ (hydrolysis)", "ωB97M-V": 34.3, "PBE0-D3(BJ)": 35.9, "r²SCAN-D4": 31.1, "LC-ωPBE-D3(BJ)": 38.0, "CCSD(T)": 38.3, "ωB97M-V in C-PCM": 34.7}, {"member": "HF", "ωB97M-V": 56.0, "PBE0-D3(BJ)": 56.6, "r²SCAN-D4": 46.4, "LC-ωPBE-D3(BJ)": 58.7, "CCSD(T)": 65.6, "ωB97M-V in C-PCM": 59.2}, {"member": "F⁻", "ωB97M-V": 50.2, "PBE0-D3(BJ)": 50.2, "r²SCAN-D4": 40.0, "LC-ωPBE-D3(BJ)": 55.2, "CCSD(T)": 51.5, "ωB97M-V in C-PCM": 51.4}, {"member": "HF₂⁻", "ωB97M-V": 63.9, "PBE0-D3(BJ)": 58.6, "r²SCAN-D4": 49.6, "LC-ωPBE-D3(BJ)": 63.3, "CCSD(T)": 72.1, "ωB97M-V in C-PCM": 67.8}, {"member": "H₃PO₄", "ωB97M-V": 41.2, "PBE0-D3(BJ)": 38.8, "r²SCAN-D4": 33.9, "LC-ωPBE-D3(BJ)": 42.6, "ωB97M-V in C-PCM": 40.9}], "agreement": {"margin": 4.0, "all methods": {"on_each_member's_sign": {"agree": 7, "disagree": 0}, "on_each_pair's_order": {"agree": 17, "disagree": 0, "too_close_to_tell": 4}}, "PBE0-D3(BJ) against ωB97M-V": {"on_each_member's_sign": {"agree": 7, "disagree": 0}, "on_each_pair's_order": {"agree": 18, "disagree": 0, "too_close_to_tell": 3}, "mean_difference": -1.89, "mean_absolute_difference_as_percent_of_the_mean_size": 5.0, "mean_absolute_difference_in_changes_between_members_as_percent_of_their_mean_size": 17.5}, "r²SCAN-D4 against ωB97M-V": {"on_each_member's_sign": {"agree": 7, "disagree": 0}, "on_each_pair's_order": {"agree": 18, "disagree": 0, "too_close_to_tell": 3}, "mean_difference": -10.2, "mean_absolute_difference_as_percent_of_the_mean_size": 19.1, "mean_absolute_difference_in_changes_between_members_as_percent_of_their_mean_size": 27.4}, "LC-ωPBE-D3(BJ) against ωB97M-V": {"on_each_member's_sign": {"agree": 7, "disagree": 0}, "on_each_pair's_order": {"agree": 19, "disagree": 0, "too_close_to_tell": 2}, "mean_difference": 1.47, "mean_absolute_difference_as_percent_of_the_mean_size": 5.7, "mean_absolute_difference_in_changes_between_members_as_percent_of_their_mean_size": 15.8}, "ωB97M-V in C-PCM against ωB97M-V": {"on_each_member's_sign": {"agree": 7, "disagree": 0}, "on_each_pair's_order": {"agree": 20, "disagree": 0, "too_close_to_tell": 1}, "mean_difference": 0.771, "mean_absolute_difference_as_percent_of_the_mean_size": 4.6, "mean_absolute_difference_in_changes_between_members_as_percent_of_their_mean_size": 14.9}, "CCSD(T) against ωB97M-V": {"on_each_member's_sign": {"agree": 6, "disagree": 0}, "on_each_pair's_order": {"agree": 14, "disagree": 0, "too_close_to_tell": 1}, "mean_difference": 5.95, "mean_absolute_difference_as_percent_of_the_mean_size": 10.8, "mean_absolute_difference_in_changes_between_members_as_percent_of_their_mean_size": 18.2}}}, {"quantity": "the free energy of the whole reaction with the neutral reagent, between separate molecules with no explicit water at 25 °C, in kJ/mol", "methods_and_checks": ["Each cluster is a free molecule, whose name gives the bond that breaks after a dash, or as atoms 1 and 2 of its SMILES, and one step's rate isn't a film's etch rate. The functionals' values are def2-TZVPD single points by PySCF 2.15.1, in SMD water unless another continuum is named, on B3LYP-D4's structures, which a learned potential proposed, and with B3LYP-D4's vibrations. Any CCSD(T) is Psi4 1.11's DLPNO, with MP2's correction to the basis limit and ωB97M-V's solvation. The separate reactants are the cluster alone, and the etchant with its waters, each at 1 mol/L but for water, which is pure.", "Against eight measured equilibria, ωB97M-V's net reactions are 28 kJ/mol (109%) too favourable for the four in which HF replaces a borate's OH, and 6 (47%) off on average for the rest.", {"for": ["HF"], "about": "Against the NBS tables (Wagman et al., J. Phys. Chem. Ref. Data 11, Suppl. 2, 1982), ωB97M-V in SMD hydrates a lone HF 14 kJ/mol (43%) too weakly, and a water 4 kJ/mol (16%) too strongly, which by itself makes the side with HF too high."}], "members": [{"member": "water", "ωB97M-V": -37.4, "PBE0-D3(BJ)": -35.2, "r²SCAN-D4": -40.4, "LC-ωPBE-D3(BJ)": -33.6, "CCSD(T)": -36.3, "ωB97M-V in C-PCM": -41.5}, {"member": "HF", "ωB97M-V": -71.6, "PBE0-D3(BJ)": -68.0, "r²SCAN-D4": -76.7, "LC-ωPBE-D3(BJ)": -66.6, "CCSD(T)": -71.5, "ωB97M-V in C-PCM": -73.3}, {"member": "H₃PO₄", "ωB97M-V": -30.0, "PBE0-D3(BJ)": -28.2, "r²SCAN-D4": -32.0, "LC-ωPBE-D3(BJ)": -28.0, "CCSD(T)": -30.6, "ωB97M-V in C-PCM": -35.9}], "agreement": {"margin": 4.0, "all methods": {"on_each_member's_sign": {"agree": 3, "disagree": 0}, "on_each_pair's_order": {"agree": 3, "disagree": 0}}, "PBE0-D3(BJ) against ωB97M-V": {"on_each_member's_sign": {"agree": 3, "disagree": 0}, "on_each_pair's_order": {"agree": 3, "disagree": 0}, "mean_difference": 2.53, "mean_absolute_difference_as_percent_of_the_mean_size": 5.5, "mean_absolute_difference_in_changes_between_members_as_percent_of_their_mean_size": 4.3}, "r²SCAN-D4 against ωB97M-V": {"on_each_member's_sign": {"agree": 3, "disagree": 0}, "on_each_pair's_order": {"agree": 3, "disagree": 0}, "mean_difference": -3.37, "mean_absolute_difference_as_percent_of_the_mean_size": 7.3, "mean_absolute_difference_in_changes_between_members_as_percent_of_their_mean_size": 7.5}, "LC-ωPBE-D3(BJ) against ωB97M-V": {"on_each_member's_sign": {"agree": 3, "disagree": 0}, "on_each_pair's_order": {"agree": 3, "disagree": 0}, "mean_difference": 3.6, "mean_absolute_difference_as_percent_of_the_mean_size": 7.8, "mean_absolute_difference_in_changes_between_members_as_percent_of_their_mean_size": 7.2}, "CCSD(T) against ωB97M-V": {"on_each_member's_sign": {"agree": 3, "disagree": 0}, "on_each_pair's_order": {"agree": 3, "disagree": 0}, "mean_difference": 0.2, "mean_absolute_difference_as_percent_of_the_mean_size": 1.3, "mean_absolute_difference_in_changes_between_members_as_percent_of_their_mean_size": 4.1}, "ωB97M-V in C-PCM against ωB97M-V": {"on_each_member's_sign": {"agree": 3, "disagree": 0}, "on_each_pair's_order": {"agree": 3, "disagree": 0}, "mean_difference": -3.9, "mean_absolute_difference_as_percent_of_the_mean_size": 8.4, "mean_absolute_difference_in_changes_between_members_as_percent_of_their_mean_size": 10.1}}}]}